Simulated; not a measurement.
{"formula": "BaBi6O4(PO4)4", "space_group": "P-1", "property": "infrared spectrum", "method": {"name": "r²SCAN, from the harmonic vibrations at Γ and the Born charges", "program": "dft", "known_error": "In our tests of r²SCAN on 200 measured infrared and Raman lines of 41 crystals, half of the frequencies were within 1.6% and nine in ten within 7%, soft ones worst, but no intensity was compared with a measurement."}, "notes": ["By symmetry, the optical modes are 45Ag, seen in Raman spectra alone; and 45Au, seen in infrared spectra alone.", "Only a few kinds of bond are examined in naming a mode's motion, so it may also stretch others.", "The lines are at their harmonic, transverse frequencies. Stability away from Γ wasn't calculated. Intensities are areas, averaged over directions and for a mole of the formula as it's written. A relative one has the largest as 100, and is null where symmetry forbids the line. Only the main shares of the kinetic energy are given.", "The values leave out spin–orbit coupling.", "The remaining notes are on the crystal's structure and ground state.", "With spin–orbit coupling a gap in r²SCAN is usually too narrow, so it needn't be nearer the real one than the gap without."], "caution": "Some of these results are doubtful; see the notes after them.", "values": {"infrared_active_lines": 45, "strongest_line_cm-1": 1030, "its_intensity_km_per_mol": 4767, "total_intensity_km_per_mol": 30933, "highest_polar_longitudinal_frequency_cm-1": 1115, "lines": [{"frequency_cm-1": 36, "symmetry": "Ag", "relative_intensity": null, "raman_active": true, "kinetic_energy": "Bi 95%"}, {"frequency_cm-1": 46, "symmetry": "Au", "relative_intensity": 17, "raman_active": false, "kinetic_energy": "Bi 66%, O 21%"}, {"frequency_cm-1": 58, "symmetry": "Ag", "relative_intensity": null, "raman_active": true, "kinetic_energy": "Bi 76%, O 21%"}, {"frequency_cm-1": 65, "symmetry": "Au", "relative_intensity": 2, "raman_active": false, "kinetic_energy": "Bi 79%"}, {"frequency_cm-1": 67, "symmetry": "Au", "relative_intensity": 4, "raman_active": false, "kinetic_energy": "Bi 70%"}, {"frequency_cm-1": 68, "symmetry": "Ag", "relative_intensity": null, "raman_active": true, "kinetic_energy": "Bi 94%"}, {"frequency_cm-1": 78, "symmetry": "Ag", "relative_intensity": null, "raman_active": true, "kinetic_energy": "Bi 87%"}, {"frequency_cm-1": 79, "symmetry": "Au", "relative_intensity": 3, "raman_active": false, "kinetic_energy": "Bi 82%"}, {"frequency_cm-1": 80, "symmetry": "Au", "relative_intensity": 6, "raman_active": false, "kinetic_energy": "Ba 45%, Bi 26%, O 25%"}, {"frequency_cm-1": 91, "symmetry": "Ag", "relative_intensity": null, "raman_active": true, "kinetic_energy": "Bi 91%"}, {"frequency_cm-1": 92, "symmetry": "Ag", "relative_intensity": null, "raman_active": true, "kinetic_energy": "Bi 93%"}, {"frequency_cm-1": 93, "symmetry": "Au", "relative_intensity": 3, "raman_active": false, "kinetic_energy": "Bi 39%, Ba 31%, O 27%"}, {"frequency_cm-1": 97, "symmetry": "Ag", "relative_intensity": null, "raman_active": true, "kinetic_energy": "Bi 80%, O 16%"}, {"frequency_cm-1": 98, "symmetry": "Au", "relative_intensity": 17, "raman_active": false, "kinetic_energy": "O 45%, Bi 29%, Ba 16%"}, {"frequency_cm-1": 109, "symmetry": "Au", "relative_intensity": 12, "raman_active": false, "kinetic_energy": "Bi 48%, O 32%, Ba 15%"}, {"frequency_cm-1": 116, "symmetry": "Ag", "relative_intensity": null, "raman_active": true, "kinetic_energy": "O 76%, Bi 19%", "motion": "turns PO₄ groups"}, {"frequency_cm-1": 117, "symmetry": "Au", "relative_intensity": 7, "raman_active": false, "kinetic_energy": "O 51%, Bi 30%"}, {"frequency_cm-1": 123, "symmetry": "Au", "relative_intensity": 11, "raman_active": false, "kinetic_energy": "Bi 49%, O 38%"}, {"frequency_cm-1": 126, "symmetry": "Ag", "relative_intensity": null, "raman_active": true, "kinetic_energy": "O 75%"}, {"frequency_cm-1": 129, "symmetry": "Au", "relative_intensity": 7, "raman_active": false, "kinetic_energy": "O 41%, Ba 28%, Bi 25%"}, {"frequency_cm-1": 132, "symmetry": "Ag", "relative_intensity": null, "raman_active": true, "kinetic_energy": "O 70%, P 18%", "motion": "shifts PO₄ groups"}, {"frequency_cm-1": 135, "symmetry": "Ag", "relative_intensity": null, "raman_active": true, "kinetic_energy": "O 69%, P 21%", "motion": "shifts PO₄ groups"}, {"frequency_cm-1": 138, "symmetry": "Au", "relative_intensity": 4, "raman_active": false, "kinetic_energy": "O 47%, Bi 21%, Ba 19%"}, {"frequency_cm-1": 144, "symmetry": "Ag", "relative_intensity": null, "raman_active": true, "kinetic_energy": "Bi 72%, O 24%"}, {"frequency_cm-1": 147, "symmetry": "Au", "relative_intensity": 4, "raman_active": false, "kinetic_energy": "O 48%, Bi 35%"}, {"frequency_cm-1": 151, "symmetry": "Ag", "relative_intensity": null, "raman_active": true, "kinetic_energy": "Bi 67%, O 26%"}, {"frequency_cm-1": 157, "symmetry": "Au", "relative_intensity": 3, "raman_active": false, "kinetic_energy": "O 39%, Bi 27%, Ba 25%"}, {"frequency_cm-1": 158, "symmetry": "Ag", "relative_intensity": null, "raman_active": true, "kinetic_energy": "O 68%, Bi 21%"}, {"frequency_cm-1": 170, "symmetry": "Ag", "relative_intensity": null, "raman_active": true, "kinetic_energy": "O 57%, Bi 26%, P 17%", "motion": "shifts PO₄ groups"}, {"frequency_cm-1": 174, "symmetry": "Au", "relative_intensity": 12, "raman_active": false, "kinetic_energy": "O 68%"}, {"frequency_cm-1": 178, "symmetry": "Au", "relative_intensity": 13, "raman_active": false, "kinetic_energy": "O 64%"}, {"frequency_cm-1": 187, "symmetry": "Au", "relative_intensity": 8, "raman_active": false, "kinetic_energy": "O 74%, P 18%", "motion": "shifts PO₄ groups"}, {"frequency_cm-1": 191, "symmetry": "Ag", "relative_intensity": null, "raman_active": true, "kinetic_energy": "O 89%", "motion": "turns PO₄ groups"}, {"frequency_cm-1": 192, "symmetry": "Ag", "relative_intensity": null, "raman_active": true, "kinetic_energy": "O 63%, Bi 19%, P 18%", "motion": "shifts PO₄ groups"}, {"frequency_cm-1": 205, "symmetry": "Au", "relative_intensity": 2, "raman_active": false, "kinetic_energy": "O 93%", "motion": "turns PO₄ groups"}, {"frequency_cm-1": 207, "symmetry": "Ag", "relative_intensity": null, "raman_active": true, "kinetic_energy": "O 81%"}, {"frequency_cm-1": 217, "symmetry": "Au", "relative_intensity": 2, "raman_active": false, "kinetic_energy": "O 89%", "motion": "turns PO₄ groups"}, {"frequency_cm-1": 221, "symmetry": "Ag", "relative_intensity": null, "raman_active": true, "kinetic_energy": "O 83%"}, {"frequency_cm-1": 239, "symmetry": "Au", "relative_intensity": 3, "raman_active": false, "kinetic_energy": "O 83%"}, {"frequency_cm-1": 246, "symmetry": "Ag", "relative_intensity": null, "raman_active": true, "kinetic_energy": "O 92%", "motion": "turns PO₄ groups"}, {"frequency_cm-1": 254, "symmetry": "Au", "relative_intensity": 6, "raman_active": false, "kinetic_energy": "O 81%"}, {"frequency_cm-1": 270, "symmetry": "Ag", "relative_intensity": null, "raman_active": true, "kinetic_energy": "O 87%"}, {"frequency_cm-1": 286, "symmetry": "Au", "relative_intensity": 11, "raman_active": false, "kinetic_energy": "O 95%"}, {"frequency_cm-1": 298, "symmetry": "Au", "relative_intensity": 20, "raman_active": false, "kinetic_energy": "O 91%", "motion": "stretches Bi–O"}, {"frequency_cm-1": 312, "symmetry": "Ag", "relative_intensity": null, "raman_active": true, "kinetic_energy": "O 94%"}, {"frequency_cm-1": 332, "symmetry": "Ag", "relative_intensity": null, "raman_active": true, "kinetic_energy": "O 94%"}, {"frequency_cm-1": 349, "symmetry": "Au", "relative_intensity": 14, "raman_active": false, "kinetic_energy": "O 98%", "motion": "stretches Bi–O"}, {"frequency_cm-1": 378, "symmetry": "Au", "relative_intensity": 4, "raman_active": false, "kinetic_energy": "O 99%", "motion": "bends PO₄ groups"}, {"frequency_cm-1": 381, "symmetry": "Ag", "relative_intensity": null, "raman_active": true, "kinetic_energy": "O 99%", "motion": "bends PO₄ groups"}, {"frequency_cm-1": 389, "symmetry": "Ag", "relative_intensity": null, "raman_active": true, "kinetic_energy": "O 98%", "motion": "bends PO₄ groups"}, {"frequency_cm-1": 394, "symmetry": "Ag", "relative_intensity": null, "raman_active": true, "kinetic_energy": "O 99%", "motion": "bends PO₄ groups"}, {"frequency_cm-1": 400, "symmetry": "Au", "relative_intensity": 6, "raman_active": false, "kinetic_energy": "O 98%", "motion": "bends PO₄ groups"}, {"frequency_cm-1": 415, "symmetry": "Au", "relative_intensity": 11, "raman_active": false, "kinetic_energy": "O 97%", "motion": "bends PO₄ groups"}, {"frequency_cm-1": 415, "symmetry": "Ag", "relative_intensity": null, "raman_active": true, "kinetic_energy": "O 99%", "motion": "stretches Bi–O"}, {"frequency_cm-1": 434, "symmetry": "Ag", "relative_intensity": null, "raman_active": true, "kinetic_energy": "O 97%", "motion": "bends PO₄ groups"}, {"frequency_cm-1": 438, "symmetry": "Au", "relative_intensity": 4, "raman_active": false, "kinetic_energy": "O 98%", "motion": "bends PO₄ groups"}, {"frequency_cm-1": 452, "symmetry": "Au", "relative_intensity": 16, "raman_active": false, "kinetic_energy": "O 97%", "motion": "stretches Bi–O"}, {"frequency_cm-1": 460, "symmetry": "Ag", "relative_intensity": null, "raman_active": true, "kinetic_energy": "O 99%", "motion": "bends PO₄ groups"}, {"frequency_cm-1": 474, "symmetry": "Au", "relative_intensity": 20, "raman_active": false, "kinetic_energy": "O 93%", "motion": "stretches Bi–O"}, {"frequency_cm-1": 513, "symmetry": "Au", "relative_intensity": 15, "raman_active": false, "kinetic_energy": "O 91%", "motion": "stretches Bi–O"}, {"frequency_cm-1": 514, "symmetry": "Ag", "relative_intensity": null, "raman_active": true, "kinetic_energy": "O 96%", "motion": "stretches Bi–O"}, {"frequency_cm-1": 525, "symmetry": "Au", "relative_intensity": 13, "raman_active": false, "kinetic_energy": "O 75%, P 24%", "motion": "bends PO₄ groups"}, {"frequency_cm-1": 527, "symmetry": "Ag", "relative_intensity": null, "raman_active": true, "kinetic_energy": "O 74%, P 26%", "motion": "bends PO₄ groups"}, {"frequency_cm-1": 545, "symmetry": "Au", "relative_intensity": 7, "raman_active": false, "kinetic_energy": "O 73%, P 27%", "motion": "bends PO₄ groups"}, {"frequency_cm-1": 545, "symmetry": "Ag", "relative_intensity": null, "raman_active": true, "kinetic_energy": "O 74%, P 25%", "motion": "bends PO₄ groups"}, {"frequency_cm-1": 549, "symmetry": "Au", "relative_intensity": 1, "raman_active": false, "kinetic_energy": "O 74%, P 25%", "motion": "bends PO₄ groups"}, {"frequency_cm-1": 551, "symmetry": "Ag", "relative_intensity": null, "raman_active": true, "kinetic_energy": "O 79%, P 20%", "motion": "bends PO₄ groups"}, {"frequency_cm-1": 554, "symmetry": "Au", "relative_intensity": 7, "raman_active": false, "kinetic_energy": "O 79%, P 21%", "motion": "bends PO₄ groups"}, {"frequency_cm-1": 561, "symmetry": "Ag", "relative_intensity": null, "raman_active": true, "kinetic_energy": "O 76%, P 23%", "motion": "bends PO₄ groups"}, {"frequency_cm-1": 575, "symmetry": "Ag", "relative_intensity": null, "raman_active": true, "kinetic_energy": "O 88%", "motion": "stretches Bi–O"}, {"frequency_cm-1": 579, "symmetry": "Au", "relative_intensity": 11, "raman_active": false, "kinetic_energy": "O 77%, P 22%", "motion": "bends PO₄ groups"}, {"frequency_cm-1": 586, "symmetry": "Ag", "relative_intensity": null, "raman_active": true, "kinetic_energy": "O 85%", "motion": "bends PO₄ groups"}, {"frequency_cm-1": 588, "symmetry": "Au", "relative_intensity": 1, "raman_active": false, "kinetic_energy": "O 74%, P 26%", "motion": "bends PO₄ groups"}, {"frequency_cm-1": 603, "symmetry": "Ag", "relative_intensity": null, "raman_active": true, "kinetic_energy": "O 81%, P 18%", "motion": "bends PO₄ groups"}, {"frequency_cm-1": 927, "symmetry": "Au", "relative_intensity": 2, "raman_active": false, "kinetic_energy": "O 98%", "motion": "stretches P–O symmetrically"}, {"frequency_cm-1": 928, "symmetry": "Ag", "relative_intensity": null, "raman_active": true, "kinetic_energy": "O 98%", "motion": "stretches P–O symmetrically"}, {"frequency_cm-1": 956, "symmetry": "Ag", "relative_intensity": null, "raman_active": true, "kinetic_energy": "O 91%", "motion": "stretches P–O"}, {"frequency_cm-1": 957, "symmetry": "Au", "relative_intensity": 17, "raman_active": false, "kinetic_energy": "O 93%", "motion": "stretches P–O"}, {"frequency_cm-1": 964, "symmetry": "Ag", "relative_intensity": null, "raman_active": true, "kinetic_energy": "O 63%, P 37%", "motion": "stretches P–O antisymmetrically"}, {"frequency_cm-1": 967, "symmetry": "Au", "relative_intensity": 8, "raman_active": false, "kinetic_energy": "O 63%, P 37%", "motion": "stretches P–O antisymmetrically"}, {"frequency_cm-1": 976, "symmetry": "Ag", "relative_intensity": null, "raman_active": true, "kinetic_energy": "O 59%, P 41%", "motion": "stretches P–O antisymmetrically"}, {"frequency_cm-1": 980, "symmetry": "Au", "relative_intensity": 92, "raman_active": false, "kinetic_energy": "O 59%, P 41%", "motion": "stretches P–O antisymmetrically"}, {"frequency_cm-1": 985, "symmetry": "Ag", "relative_intensity": null, "raman_active": true, "kinetic_energy": "O 57%, P 43%", "motion": "stretches P–O antisymmetrically"}, {"frequency_cm-1": 986, "symmetry": "Au", "relative_intensity": 80, "raman_active": false, "kinetic_energy": "O 56%, P 44%", "motion": "stretches P–O antisymmetrically"}, {"frequency_cm-1": 999, "symmetry": "Ag", "relative_intensity": null, "raman_active": true, "kinetic_energy": "O 56%, P 44%", "motion": "stretches P–O antisymmetrically"}, {"frequency_cm-1": 1001, "symmetry": "Au", "relative_intensity": 21, "raman_active": false, "kinetic_energy": "O 56%, P 44%", "motion": "stretches P–O antisymmetrically"}, {"frequency_cm-1": 1025, "symmetry": "Ag", "relative_intensity": null, "raman_active": true, "kinetic_energy": "O 57%, P 43%", "motion": "stretches P–O antisymmetrically"}, {"frequency_cm-1": 1030, "symmetry": "Au", "relative_intensity": 100, "raman_active": false, "kinetic_energy": "O 59%, P 41%", "motion": "stretches P–O antisymmetrically"}, {"frequency_cm-1": 1035, "symmetry": "Au", "relative_intensity": 23, "raman_active": false, "kinetic_energy": "O 58%, P 42%", "motion": "stretches P–O antisymmetrically"}, {"frequency_cm-1": 1052, "symmetry": "Ag", "relative_intensity": null, "raman_active": true, "kinetic_energy": "O 58%, P 42%", "motion": "stretches P–O antisymmetrically"}]}, "structure": {"cell": {"a": 7.075, "b": 7.676, "c": 9.205, "alpha": 107.59, "beta": 92.55, "gamma": 111.82}, "sites": [["Ba", "1a", 0, 0, 0], ["Bi", "2i", 0.2011, 0.6923, 0.6705], ["Bi", "2i", 0.3268, 0.1181, 0.5082], ["Bi", "2i", 0.4378, 0.7902, 0.0833], ["P", "2i", 0.0441, 0.2714, 0.7541], ["P", "2i", 0.3533, 0.408, 0.2632], ["O", "2i", 0.041, 0.7796, 0.4182], ["O", "2i", 0.1332, 0.8209, 0.1644], ["O", "2i", 0.1386, 0.2836, 0.2879], ["O", "2i", 0.1507, 0.5006, 0.8328], ["O", "2i", 0.1985, 0.1718, 0.7582], ["O", "2i", 0.3304, 0.902, 0.8994], ["O", "2i", 0.3634, 0.3384, 0.0897], ["O", "2i", 0.3925, 0.6314, 0.3204], ["O", "2i", 0.4411, 0.9676, 0.6326], ["O", "2i", 0.4828, 0.6243, 0.6434]], "relaxed_in": "r²SCAN", "starting_structure": "a measured one from the Crystallography Open Database"}, "ground_state": {"method": "r²SCAN", "program": "dft", "energy_above_hull_meV_per_atom": 0, "magnetic_order": "none"}, "notes_on_the_results": {"notes": ["The second strongest line, at 980 cm⁻¹, is 92% as strong as the strongest, so a small error could make them change places.", "The Born charges, as means over directions and each element's atoms, are 2.79 for Ba, 4.46 for Bi, 4.06 for P and −2.29 for O. A line's dipole needn't follow from the mean Born charges, since their principal values run from 3.61 to 5.58 for Bi, from 3.17 to 4.68 for P and from −3.84 to −1.08 for O.", "The remaining notes are on the crystal's structure and ground state.", "Without spin–orbit coupling, a wide gap in r²SCAN of an oxide of Bi is typically within about 10% of the measured edge of absorption."]}, "run_times": {"this_property": ["r²SCAN DFPT Γ-point phonons, permittivity and Born charges with their ground state (31 atoms, 24 k-points, further k-points of its own for the field's response): 1.9 min on 16 vCPUs (AMD EPYC)."]}}